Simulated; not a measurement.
{"formula": "AuGaTe", "space_group": "P2_1/c", "property": "spin–orbit splittings at the band edges", "method": {"name": "r²SCAN with spin–orbit coupling", "program": "dft", "known_error": "In our tests on 11 semiconductors with no atom heavier than tellurium, r²SCAN's split-off energies were typically 5% under the measured ones (in Carrier and Wei, arXiv:cond-mat/0403409), while its gaps are usually too narrow, and its spin splittings have had only one test against measurement (Sakano et al., arXiv:1205.3005)."}, "notes": ["The bands, and so the gap, were made self-consistent with spin–orbit coupling, with no atom moved.", "The crystal has an inversion, which with time reversal keeps every level twofold, so no band's spins are split.", "Coordinates of k are in the reciprocal axes of the conventional cell.", "The remaining notes are on the crystal's structure and ground state.", "Without spin–orbit coupling, a narrow gap in r²SCAN+rVV10 of a compound of Sb, Te, Hg or Tl can be too wide as well as too narrow."], "values": {"r²SCAN_gap_without_the_coupling_eV": 0.36, "r²SCAN_gap_with_the_coupling_eV": 0.39, "valence_top_at": "near k = (0.34, 0, 0.22)", "conduction_bottom_at": "near k = (0.44, 0.4, −0.22)", "valence_spin_splitting_meV": 0, "valence_spin_splitting_coefficient_α_eV_Å": 0, "conduction_spin_splitting_meV": 0, "conduction_spin_splitting_coefficient_α_eV_Å": 0}, "structure": {"cell": {"a": 6.75, "b": 6.588, "c": 7.493, "beta": 115.87}, "sites": [["Au", "4e", 0.2329, 0.238, 0.2467], ["Ga", "4e", 0.1192, 0.6064, 0.7965], ["Te", "4e", 0.3535, 0.6201, 0.1992]], "relaxed_in": "r²SCAN+rVV10", "starting_structure": "a calculated one from the Alexandria database"}, "ground_state": {"method": "r²SCAN+rVV10", "program": "dft", "energy_above_hull_meV_per_atom": 34, "magnetic_order": "none"}, "notes_on_the_results": {"notes": ["Without the coupling, neither edge is a threefold level that lies clear of the other bands, so no split-off energy is given."]}, "run_times": {"this_property": ["r²SCAN single point, 2 runs (12 atoms): 9 s (36 k-points) and 23 s (120 k-points) on 4 vCPUs (AMD EPYC).", "r²SCAN single point with band energies, 5 runs (12 atoms, 72 k-points): from 7 s (bands at 45 k-points) to 20 s (bands at 154 k-points) on 16 vCPUs (AMD EPYC), summing to 66 s.", "r²SCAN+SOC single point with band energies (12 atoms, 48 k-points, with a search for the band edges over many further k-points): 25 s on 16 vCPUs (AMD EPYC).", "Together these used 26 vCPU-minutes."]}}